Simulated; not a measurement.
{"formula": "C9H8S3", "space_group": "P2_12_12_1", "property": "Bader charges", "method": {"name": "r²SCAN+rVV10, with Bader's analysis of the density", "program": "our DFT code", "known_error": "In our tests on over 100 crystals, our DFT code's and VASP's mean charges of an element differed by 0.01 e in the median, and by about 0.3 e at most, in perchlorates, where our DFT code's match a calculation with all the electrons."}, "notes": ["Sites are numbered by element in the order of the structure's list, and are given only where an element's atoms differ by 0.05 e or more.", "A Bader charge is not an oxidation state: in a salt it's usually smaller, and in an alloy it also counts how the atoms share the space.", "Our own script averages the atoms' charges, and gives any maximum of the density on a bond between two like atoms of a non-metal or metalloid to those atoms.", "The remaining notes are on the crystal's structure and ground state.", "In a crystal of molecules, the gap in r²SCAN+rVV10 was typically 35 to 45% narrower than by G₀W₀ in our tests."], "structure": {"cell": {"a": 5.519, "b": 10.077, "c": 16.128}, "sites": [["C", "4a", 0.0674, 0.112, 0.4314], ["C", "4a", 0.0761, 0.8138, 0.6337], ["C", "4a", 0.0798, 0.25, 0.4283], ["C", "4a", 0.0798, 0.3439, 0.1935], ["C", "4a", 0.1038, 0.8217, 0.1099], ["C", "4a", 0.1267, 0.5452, 0.1048], ["C", "4a", 0.1299, 0.3958, 0.106], ["C", "4a", 0.1907, 0.382, 0.6438], ["C", "4a", 0.2012, 0.2446, 0.6458], ["H", "4a", -0.0032, 0.3562, 0.0624], ["H", "4a", 0.0385, 0.4327, 0.6722], ["H", "4a", 0.1147, 0.8437, 0.2945], ["H", "4a", 0.0561, 0.1886, 0.6746], ["H", "4a", 0.0969, 0.9294, 0.1114], ["H", "4a", 0.1697, 0.405, 0.2403], ["H", "4a", 0.2093, 0.0562, 0.4621], ["H", "4a", 0.2318, 0.3007, 0.4566], ["S", "4a", 0.0758, 0.6714, 0.5734], ["S", "4a", 0.1295, 0.4313, 0.8773], ["S", "4a", 0.1891, 0.1753, 0.2042]], "relaxed_in": "r²SCAN+rVV10", "starting_structure": "a measured one from the Crystallography Open Database"}, "values": {"mean_charges_e": {"C": -0.12, "H": 0.07, "S": 0.19}, "charges_of_unlike_sites_e": {"C1": -0.04, "C2": -0.71, "C3": -0.04, "C4": -0.1, "C5": -0.05, "C6": -0.03, "C7": -0.05, "C8": -0.05, "C9": -0.04, "S1": 0.18, "S2": 0.16, "S3": 0.23}, "mean_basin_volumes_Å3": {"C": 10.3, "H": 6.3, "S": 26.7}}, "ground_state": {"method": "r²SCAN+rVV10", "program": "our DFT code", "energy_above_hull_meV_per_atom": 149, "magnetic_order": "none"}, "run_times": {"this_property": ["Our DFT code, r²SCAN+rVV10 single point with Bader charges (80 atoms, 48 k-points): 63 s on 16 vCPUs (Intel Xeon)."]}}